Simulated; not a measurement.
{"formula": "MgAuAl4Ge2", "space_group": "R-3m", "property": "orbital make-up of the electronic states", "method": {"name": "r²SCAN, with Löwdin's projections of the states", "program": "our DFT code", "known_error": "In our tests on 61 crystals, our DFT code and VASP agreed within 0.05 eV on a centre and 1 point on a share nine times in ten, but another choice of orbitals often changes a share by 10 to 60% of itself, and typically moves a centre by 0.1 eV, or by 0.3 for an early metal's d and 0.7 for a metal's p."}, "notes": ["Our DFT code projects the states on free atoms' orbitals, made orthogonal by Löwdin's method, and our own script averages over energy, so counts and shares are approximate.", "A shell's centre is the mean energy of the middle 80% of its filled states, over all its element's atoms, and its marks are the means around their 10% and 90% points. Its count includes its share of the bonds, so a formally empty shell has one too.", "Energies are from the Fermi level, and states are counted down to −12 eV, or −17 for Al 3p, Ge 4s and Ge 4p. A shell may have gaps between its marks, so its centre is a mean and needn't be a level. Weight in a distant band can pull a mark far out, and the centre too.", "Densities of states are of both spins, and are converged to about 5%, except beside narrow peaks and in dips. Those at the Fermi level are averaged over about 0.1 eV, so beside a steep edge they take in its tail.", "The rest of the states lies in shells that aren't named, such as most elements' outer s, or in no orbital, as between the atoms. Most metals' empty p shells aren't projected on, so their neighbours' counts and shares take in part of that weight.", "These states are calculated without spin–orbit coupling, which would split Au 5d."], "structure": {"cell": {"a": 4.143, "c": 30.96}, "sites": [["Mg", "3a", 0, 0, 0], ["Au", "3b", 0, 0, 0.5], ["Al", "6c", 0, 0, 0.1962], ["Al", "6c", 0, 0, 0.4154], ["Ge", "6c", 0, 0, 0.2804]], "relaxed_in": "r²SCAN", "starting_structure": "a calculated one, made by putting other elements into a structure from the Materials Project or the Crystallography Open Database and relaxing it with the learned potential PET-OMat"}, "values": {"filled_shells": {"Au 5d": {"electrons_per_atom": 9.5, "centre_eV": -6.57, "lower_mark_eV": -7.3, "upper_mark_eV": -5.2}, "Al 3p": {"electrons_per_atom": 2.1, "centre_eV": -4.36, "lower_mark_eV": -9.5, "upper_mark_eV": -0.9}, "Ge 4s": {"electrons_per_atom": 1.4, "centre_eV": -8.67, "lower_mark_eV": -10.7, "upper_mark_eV": -3.5}, "Ge 4p": {"electrons_per_atom": 3.5, "centre_eV": -2.93, "lower_mark_eV": -5.9, "upper_mark_eV": -0.8}}, "states_at_the_fermi_level_per_eV_per_atom": 0.14, "mean_states_per_eV_per_atom_in_ranges_from_the_fermi_level": {"−1.5 to 0 eV": 0.3, "−0.3 to 0 eV": 0.17, "0 to 0.3 eV": 0.12, "0 to 1.5 eV": 0.19}, "shares_at_the_fermi_level_percent": {"Al 3p": 41, "Ge 4p": 36, "Au 5d": 2, "Ge 4s": 2, "the rest": 19}, "states_at_the_fermi_level_per_eV_per_atom_of_its_element": {"Au 5d": 0.028, "Al 3p": 0.11, "Ge 4s": 0.008, "Ge 4p": 0.2}}, "ground_state": {"method": "r²SCAN", "program": "our DFT code", "energy_above_hull_meV_per_atom": 0, "magnetic_order": "none"}, "notes_on_the_results": {"notes": ["Within 1.5 eV of the Fermi level the density of states, per eV and atom and averaged over about 0.1 eV, is highest (0.41) at the lower end of that range. Within 1.5 eV of the Fermi level it is lowest (0.10) at +0.40 eV."]}, "run_times": {"this_property": ["Our DFT code, r²SCAN single point with density of states (8 atoms, 10×10×10 k-mesh, 18×18×18 k-mesh for the density of states): 28 s on 16 vCPUs (AMD EPYC)."]}}